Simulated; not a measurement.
{"step": "CCHC(C)CH(C)O* → CCHC(C)CHO* + C*", "face": "Ru(10-11)", "about": "Part of a network of reactions for the thermal atomic layer deposition of Ru on itself. The slab was cut from the crystal at rev-vdW-DF2's lattice (a = 2.711, c = 4.276 Å), and is 6.5 Å thick, with its lowest 50% of atoms held. In rev-vdW-DF2 its surface energy is 10% above that of the lowest face that was tried, (0001). In rev-vdW-DF2's tests of this slab with Cl, CO and an adatom, a finer k-mesh than the energies' moved an energy of adsorption by up to 0.02 eV (1.0%), a wider cell (where the site was the same) by 0.008 eV (0.4%), and more held layers by 0.09 eV (4.8%), where the percentages are of those energies' mean size.", "method": "Plane-wave PAW DFT in our DFT code. rev-vdW-DF2 made the structures and vibrations, from starts that learned potentials proposed, and r²SCAN+rVV10, optB88-vdW and RPBE are single points on those structures. optB88-vdW is close kin to rev-vdW-DF2, so their agreement shows little, and RPBE has no dispersion, so it binds large fragments too weakly. A star marks what is adsorbed. Each fragment is alone in its cell on a clean face, where a film that grows is crowded and rough. Energies are electronic, with no zero-point energy unless they say so. The slab is Ru56, with its lowest 28 atoms held, in a cell of 0.93 nm² by 22.5 Å, with a dipole correction. Its k-mesh is 2×2 shifted for structures and 3×3 for energies, which are extrapolated from a Gaussian smearing of 0.2 eV. Each energy had a search for lower electronic states. rev-vdW-DF2's also tested for a magnet, and the other methods have spin only where it found one. Wavenumbers are with the slab held still, so by the reduced mass the stretch of a bond to one of its atoms is too low, by up to about half where that atom is much the lighter. Reactants and products are each at their lowest found, and apart, from runs that aren't among those timed here. Atoms count as bonded within 1.22 times the sum of their covalent radii plus 0.1 Å, and hollows of different stacking aren't told apart.", "search": "The learned potential PET-MAD began 18 scans and 40 guesses with the bonds half made, and refined the lowest, which it also tried at 24 other places. Another learned potential climbed from 32 copies of the lowest tops. DFT tried 2 of the lowest paths, and a lower one may exist. Moves between sites and conformers are taken to be faster than the step. One calculator jumped between all these structures, which is the likely cause of any warning on its trajectory's energy.", "known_errors": ["Against 15 barriers of small molecules on Ru, Rh, Ir and NiAl, derived from measurements (three are those of functionals that match molecular beams, one of them RPBE), the mean absolute error was 0.41 eV (46% of the mean size) in rev-vdW-DF2, 0.50 (55%) in r²SCAN+rVV10, 0.35 (39%) in optB88-vdW and 0.16 (18%) in RPBE. On average rev-vdW-DF2 put the 7 from the gas 0.56 eV (77%) too low, the 5 splittings on the surface 0.29 eV (31%) too low and the 3 recombinations 0.28 eV (22%) too high. In rev-vdW-DF2, 29 differences between them of over 0.2 eV (0.87 on average) were 58% off, and 86% had the right sign. So rev-vdW-DF2 missed our pass mark (0.2 eV and 25%, with differences under 50% off and 85% right in sign). RPBE met it. Trends between faces are barely tested. No measured case had a halogen, a precursor or a large ligand, or was on Mo or a silicide.", "A random 162 steps were searched again on PET-MAD alone, about three times as hard and from another seed. In rev-vdW-DF2 its top was over 0.1 eV lower (about 14% of a typical barrier) in 24, and that much higher in 11. Only 10 of the lower ones were converged saddles that lead to the products, and those were at most 0.5 eV lower.", "As a test of the program alone, VASP made r²SCAN+rVV10 single points on the same structures for 1099 steps of smaller fragments without spin. Its barriers differed from our DFT code's by a mean 0.004 eV (0.6% of their mean size), and by at most 0.03."], "outcome": "The top is a saddle that was converged on DFT's forces, with a negative curvature along its mode. DFT relaxations from its two sides gave the structures before and after it. Those could stop at 0.05 eV/Å, so either may be a shelf and no true minimum.", "top_above_the_reactants_eV": {"rev-vdW-DF2": 0.5, "r²SCAN+rVV10": 0.5, "optB88-vdW": 0.47, "RPBE": 0.44, "range": "0.06 eV, 13% of their mean size (0.03 eV without RPBE)"}, "reaction_energy_eV": {"rev-vdW-DF2": -1.04, "r²SCAN+rVV10": -1.2, "optB88-vdW": -1.08, "RPBE": -1.21, "range": "0.17 eV, 15% of their mean size (0.16 eV without RPBE)", "signs": "agree"}, "rates": {"about": "By transition-state theory, at kT/h over the highest in free energy of the top and the two sides, with no tunnelling, diffusion or count of equivalent paths. Where two fragments meet, a constant is per site, and is to be multiplied by both coverages. The adsorbate's atoms vibrate harmonically on a rigid slab, with imaginary modes and those under 50 cm⁻¹ raised to that, which understates the entropy of what is loosely bound.", "°C": [200, 300, 400], "forward": {"rev-vdW-DF2_zero_point_change_to_the_top_eV": -0.06, "rev-vdW-DF2_prefactor_over_the_top_at_300_°C_per_s": "1.6e+13", "log10_rate_constant_per_s": {"rev-vdW-DF2": [8.4, 9.3, 9.9], "r²SCAN+rVV10": [8.4, 9.3, 9.9], "optB88-vdW": [8.7, 9.5, 10.1], "RPBE": [9.0, 9.8, 10.4], "range": [0.6, 0.5, 0.5], "range_without_RPBE": [0.3, 0.2, 0.2]}}, "backward": {"rev-vdW-DF2_zero_point_change_to_the_top_eV": -0.05, "rev-vdW-DF2_prefactor_over_the_top_at_300_°C_per_s": "2.7e+12", "log10_rate_constant_per_s": {"rev-vdW-DF2": [-3.5, -0.7, 1.3], "r²SCAN+rVV10": [-5.2, -2.1, 0.1], "optB88-vdW": [-3.6, -0.8, 1.2], "RPBE": [-4.6, -1.6, 0.5], "range": [1.7, 1.4, 1.2], "range_without_RPBE": [1.7, 1.4, 1.2]}}}, "in_rev-vdW-DF2": {"apart": {"CCHC(C)CH(C)O*": "C to 3 Ru; C to 1 Ru (×2); C to 4 Ru (×2); O to 2 Ru", "C*": "C to 5 Ru", "CCHC(C)CHO*": "C to 3 Ru; C to 1 Ru (×2); C to 4 Ru; O to 1 Ru"}, "along_the_path": {"before": {"eV_against_the_top_on_the_structures_mesh": -0.47, "parting_C6–C8_Å": 1.54, "bonded": "C to 3 Ru; C to 1 Ru (×2); C to 4 Ru (×2); O to 2 Ru"}, "top": {"eV_against_the_top_on_the_structures_mesh": 0.0, "parting_C6–C8_Å": 2.01, "bonded": "C to 3 Ru; C to 1 Ru (×3); C to 4 Ru (×2); O to 1 Ru"}, "after": {"eV_against_the_top_on_the_structures_mesh": -0.47, "parting_C6–C8_Å": 2.64, "bonded": "C to 3 Ru; C to 1 Ru (×3); C to 4 Ru; C to 5 Ru; O to 1 Ru"}}, "at_the_top": {"bonds_to_the_slab_Å": {"C1–Ru(s)": [2.0, 2.0, 2.13], "C2–Ru(s)": [2.27], "C4–Ru(s)": [2.21], "C5–Ru(s)": [2.13, 2.15, 2.19, 2.22], "C6–Ru(s)": [2.54], "C8–Ru(s)": [2.05, 2.06, 2.06, 2.19], "O9–Ru(s)": [2.1]}, "own_bonds_Å": {"C1–C2": 1.42, "C2–H3": 1.1, "C2–C4": 1.48, "C4–C5": 1.47, "C4–C6": 1.51, "C6–H7": 1.1, "C6–O9": 1.33}, "bader_charge_e": -2.03, "bader_charges_e": {"C1": -0.48, "C2": -0.07, "H3": 0.08, "C4": -0.07, "C5": -0.52, "C6": 0.68, "H7": 0.09, "C8": -0.68, "O9": -1.04}, "work_function_eV": {"clean": 5.2, "with_it": 4.94}, "d_band_centre_of_the_bonded_atoms_when_clean_eV": -1.38, "largest_move_of_a_slab_atom_Å": 0.15, "wavenumbers_cm-1": "407i 200 225 270 303 325 378 383 422 456 482 502 538 556 593 648 778 814 880 1075 1121 1159 1167 1232 1311 2944 3034", "structure_Å": "C1 0.00 0.00 1.25; C2 -0.09 -1.19 2.02; H3 0.56 -1.42 2.88; C4 -1.28 -2.02 1.76; C5 -2.37 -1.46 0.94; C6 -1.19 -3.49 2.11; H7 -1.80 -3.86 2.95; C8 -2.47 -4.23 0.75; O9 0.01 -4.05 2.01; Ru(s) -1.26 -0.04 -0.31; Ru(s) 0.97 1.31 0.10; Ru(s) 1.03 -1.44 0.07; Ru(s) -1.23 -2.77 -0.32; Ru(s) -3.88 -0.09 0.06; Ru(s) -3.80 -2.80 0.11; Ru(s) -1.26 -5.54 -0.26; Ru(s) -3.90 -5.53 0.05; Ru(s) 0.98 -4.15 0.15"}}, "run_times": ["a search for a fragment's poses with the learned potential PET-MAD (65 atoms): 413 s on 16 vCPUs (Intel Xeon).", "a search for a step's saddles with the learned potential PET-MAD (65 atoms): 554 s on 16 vCPUs (AMD EPYC).", "rev-vdW-DF2 search for a saddle and its ends in our DFT code, with the learned potential PET-MAD choosing the steps (65 atoms): 640 s on 16 vCPUs (Intel Xeon).", "rev-vdW-DF2 relaxation of a slab in our DFT code (56 atoms): 27 s on 16 vCPUs (AMD EPYC).", "rev-vdW-DF2 single point on a slab in our DFT code, with a search for lower electronic states, 3 runs (56 to 65 atoms): 19 to 307 s each on 16 vCPUs (AMD EPYC, Intel Xeon).", "r²SCAN+rVV10 single point on a slab in our DFT code, with a search for lower electronic states, 2 runs (56 to 65 atoms): 134 to 436 s each on 16 vCPUs (AMD EPYC, Intel Xeon).", "optB88-vdW single point on a slab in our DFT code, with a search for lower electronic states, 2 runs (56 to 65 atoms): 40 to 45 s each on 16 vCPUs (AMD EPYC).", "RPBE single point on a slab in our DFT code, with a search for lower electronic states, 2 runs (56 to 65 atoms): 30 to 65 s each on 16 vCPUs (AMD EPYC, Intel Xeon).", "searches for saddles and their ends with a learned potential, and not DFT (65 atoms): 16 s on one shared H100.", "rev-vdW-DF2 force constants of an adsorbate by finite differences in our DFT code, 2 runs (65 atoms): 567 to 726 s each on 16 vCPUs (Intel Xeon)."]}